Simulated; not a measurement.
{"formula": "Ba2PtAu3", "space_group": "Pmm2", "property": "Bader charges", "method": {"name": "r²SCAN, with Bader's analysis of the density", "program": "our DFT code", "known_error": "In our tests on over 100 crystals, our DFT code's and VASP's mean charges of an element differed by 0.01 e in the median, and by about 0.3 e at most, in perchlorates, where our DFT code's match a calculation with all the electrons."}, "notes": ["A Bader charge is not an oxidation state: in a salt it's usually smaller, and in an alloy it also counts how the atoms share the space.", "Our own script averages the atoms' charges, and gives any maximum of the density on a bond between two like atoms of a non-metal or metalloid to those atoms.", "Electrons between the atoms, as in an electride, count as an atom's unless the density has a maximum there.", "The values leave out spin–orbit coupling."], "values": {"mean_charges_e": {"Ba": 1.38, "Pt": -0.86, "Au": -0.63}, "mean_basin_volumes_Å3": {"Ba": 26.0, "Pt": 28.4, "Au": 28.8}}, "structure": {"cell": {"a": 4.294, "b": 4.734, "c": 8.212}, "sites": [["Ba", "1a", 0, 0, 0], ["Ba", "1b", 0, 0.5, 0.4773], ["Pt", "1c", 0.5, 0, 0.3172], ["Au", "1c", 0.5, 0, 0.6458], ["Au", "1d", 0.5, 0.5, 0.1591], ["Au", "1d", 0.5, 0.5, 0.8218]], "relaxed_in": "r²SCAN", "starting_structure": "a calculated one from the Alexandria database"}, "ground_state": {"method": "r²SCAN", "program": "our DFT code", "energy_above_hull_meV_per_atom": 40, "magnetic_order": "none"}, "run_times": {"this_property": ["Our DFT code, r²SCAN single point with Bader charges (6 atoms, 540 k-points): 36 s on 4 vCPUs (AMD EPYC)."]}}